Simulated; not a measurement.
{"subject": "Segregation of Cu in place of Al to the Σ5 (210)[001] symmetric tilt boundary of RuAl (CsCl type)", "series": ["Guests in place of Al at the Σ5 (210)[001] symmetric tilt boundary of RuAl (CsCl type), in which the guest changes", "Cu in place of Al at the grain boundaries of RuAl (CsCl type), in which the boundary changes"], "method": "Plane-wave PAW r²SCAN, at a cutoff of 450 eV, with no spin–orbit coupling, zero-point energy or entropy. The periodic cell has 204 sites and one guest for every 1.19 nm² of the boundary, 8.9 Å from its images. Its size is fixed, and its second boundary, whose atoms are held, is 11.6 Å away. The learned potential PET-MAD proposed forms at the boundary from 58 starts. r²SCAN relaxed 7 of those forms, mostly the likeliest to be lowest. The perfect crystal, in a cell of 128 sites, was searched likewise. Throughout, the perfect crystal included, the guest replaces one Al atom. It may prefer another sort of site, which isn't compared here. A guest beside a vacancy wasn't tried, and a large one may lie lower there. Relaxations ran to 0.015 eV/Å, looser than the program's default, on 3 k-points with a Gaussian smearing of 0.25 eV. Each energy is a single point on 20 k-points, at a smearing of 0.15 eV, with a search for lower electronic states, extrapolated to no smearing. In those the program solves a few k-points and interpolates to the rest, which isn't its default, and the search's trials take a coarser mesh. The other cells' meshes are about as dense. The other methods are such single points on r²SCAN's lowest structures, scaled to their own volume of RuAl: PBEsol (360 eV, lengths × 0.9975) and RPBE (360 eV, lengths × 1.0131). Neighbours are an element's atoms up to 1.25 times as far as its nearest. A Bader charge is left out where the program warned that the basins are ill-defined. A segregation energy is a form's energy less that of the guest's lowest form in the perfect crystal, so a negative one means that the boundary binds it. Whether the guest would dissolve or precipitate isn't tested.", "known_errors": "In our tests on 6 cases in conducting compounds, twice the area moved the lowest segregation energy by 0.03 eV on average (3% of the mean size, and at most 0.05 eV), and the change in the work of separation by 0.02 eV on average (2% of the mean size, and at most 0.03 eV). Harder searches on other potentials found a form over 0.05 eV lower, in the bulk or at the boundary, in 1 of 20 random cases, and on the faces in 1 of 20. The wider cells were of NiAl, RuAl and TiN, the searches were in those, ZrN and TaN, and neither had a silicide or an antisite.", "lab_check": "Too few measurements could be compared to pass or fail our segregation energies in conducting compounds. Against the only one, a loosely measured free energy in NiAl, r²SCAN bound the guest too strongly, by 438% of the measured size.", "clean_boundary": {"method": "r²SCAN", "crystal": "CsCl type", "sigma": 5, "disorientation_deg": 36.87, "energy_J_m2": 1.198, "excess_volume_A": 0.22, "work_of_separation_J_m2": 3.83, "roomiest_hole_radius_A": 2.08, "roomiest_hole_radius_in_the_bulk_A": 1.67, "repeat_in_coincidence_cells": 2, "found_by": "A search of 1,671 trials on interatomic potentials, ranked by the learned PET-MAD, varied the grains' slide, the boundary's number of atoms and its repeat, at the crystal's composition. r²SCAN relaxed the lowest candidates, and this is the lowest of those that ended soundly, or the simplest that ties with it."}, "in_the_perfect_crystal": [{"form": "in place of Al", "r²SCAN": {"site_without_the_guest": {"neighbours": "8 Ru at a mean 2.58 Å and 6 Al at a mean 2.98 Å", "Voronoi_volume_A3": 13.3}, "guest_to_neighbours_A": {"Ru": [2.56, 2.56, 2.56, 2.56, 2.56, 2.56, 2.56, 2.56], "Al": [2.99, 2.99, 2.99, 2.99, 2.99, 2.99]}, "guest_Voronoi_volume_A3": 13.0, "largest_move_of_the_host_A": 0.02, "guest_Bader_charge_e": 0.07, "guest_Hirshfeld_moment_muB": 0.0}, "PBEsol": {"guest_Hirshfeld_moment_muB": 0.0}, "RPBE": {"guest_Hirshfeld_moment_muB": 0.0}}], "at_the_boundary": [{"form": "in place of Al, 1.0 Å from the plane", "such_places_per_nm2": 2.51, "r²SCAN": {"site_without_the_guest": {"neighbours": "6 Ru at a mean 2.59 Å and 6 Al at a mean 2.86 Å", "Voronoi_volume_A3": 14.3}, "guest_to_neighbours_A": {"Al": [2.4, 2.73, 2.78, 2.94, 2.94], "Ru": [2.58, 2.58, 2.62, 2.62, 2.76, 2.76]}, "guest_Voronoi_volume_A3": 14.4, "largest_move_of_the_host_A": 0.17, "guest_Bader_charge_e": -0.22, "guest_Hirshfeld_moment_muB": 0.0, "segregation_energy_eV": -0.51}, "PBEsol": {"guest_Hirshfeld_moment_muB": 0.0}, "RPBE": {"guest_Hirshfeld_moment_muB": 0.0}}, {"form": "in place of Al, 1.6 Å from the plane", "such_places_per_nm2": 2.51, "r²SCAN": {"site_without_the_guest": {"neighbours": "6 Ru at a mean 2.54 Å and 6 Al at a mean 2.90 Å", "Voronoi_volume_A3": 13.9}, "guest_to_neighbours_A": {"Al": [2.42, 2.81, 2.92, 2.92, 2.92], "Ru": [2.54, 2.54, 2.58, 2.58, 2.63, 2.63]}, "guest_Voronoi_volume_A3": 13.8, "largest_move_of_the_host_A": 0.09, "guest_Hirshfeld_moment_muB": 0.0, "segregation_energy_eV": -0.41}}, {"form": "in place of Al, 1.9 Å from the plane (the roomiest site)", "such_places_per_nm2": 2.51, "r²SCAN": {"site_without_the_guest": {"neighbours": "9 Ru at a mean 2.70 Å and 5 Al at a mean 3.03 Å", "Voronoi_volume_A3": 14.4}, "guest_to_neighbours_A": {"Ru": [2.58, 2.58, 2.64, 2.64, 2.67, 2.7, 2.7, 2.85, 2.85], "Al": [2.63, 2.97, 2.97, 3.27, 3.28]}, "guest_Voronoi_volume_A3": 14.2, "largest_move_of_the_host_A": 0.1, "guest_Bader_charge_e": 0.03, "guest_Hirshfeld_moment_muB": 0.0, "segregation_energy_eV": -0.35}}, {"form": "in place of Al, 2.1 Å from the plane", "such_places_per_nm2": 2.51, "r²SCAN": {"site_without_the_guest": {"neighbours": "8 Ru at a mean 2.64 Å and 6 Al at a mean 2.94 Å", "Voronoi_volume_A3": 13.7}, "guest_to_neighbours_A": {"Ru": [2.57, 2.57, 2.6, 2.6, 2.64, 2.64, 2.8, 2.8], "Al": [2.63, 2.67, 2.98, 2.99, 3.16, 3.2]}, "guest_Voronoi_volume_A3": 13.7, "largest_move_of_the_host_A": 0.1, "guest_Hirshfeld_moment_muB": 0.0, "segregation_energy_eV": -0.33}}, {"form": "in place of Al, 2.7 Å from the plane", "such_places_per_nm2": 2.51, "r²SCAN": {"site_without_the_guest": {"neighbours": "8 Ru at a mean 2.71 Å and 6 Al at a mean 2.92 Å", "Voronoi_volume_A3": 14.1}, "guest_to_neighbours_A": {"Al": [2.53, 2.65, 2.98, 2.99, 3.12], "Ru": [2.57, 2.57, 2.61, 2.61, 2.67, 2.67, 3.01, 3.01]}, "guest_Voronoi_volume_A3": 14.1, "largest_move_of_the_host_A": 0.07, "guest_Hirshfeld_moment_muB": 0.0, "segregation_energy_eV": -0.25}}, {"form": "in place of Al, 0.2 Å from the plane", "such_places_per_nm2": 2.51, "r²SCAN": {"site_without_the_guest": {"neighbours": "7 Ru at a mean 2.54 Å and 5 Al at a mean 2.95 Å", "Voronoi_volume_A3": 13.2}, "guest_to_neighbours_A": {"Ru": [2.49, 2.49, 2.49, 2.49, 2.61, 2.61, 2.77], "Al": [2.59, 2.76, 2.91, 2.91]}, "guest_Voronoi_volume_A3": 13.3, "largest_move_of_the_host_A": 0.1, "guest_Hirshfeld_moment_muB": 0.0, "segregation_energy_eV": -0.14}}, {"form": "in place of Al, 0.3 Å from the plane (the tightest site)", "such_places_per_nm2": 2.51, "r²SCAN": {"site_without_the_guest": {"neighbours": "6 Ru at a mean 2.45 Å and 6 Al at a mean 2.90 Å", "Voronoi_volume_A3": 12.8}, "guest_to_neighbours_A": {"Ru": [2.45, 2.45, 2.46, 2.46, 2.61, 2.61], "Al": [2.66, 2.7, 2.77, 2.9, 2.9, 3.06]}, "guest_Voronoi_volume_A3": 13.1, "largest_move_of_the_host_A": 0.1, "guest_Hirshfeld_moment_muB": 0.0, "segregation_energy_eV": -0.04}}], "lowest_form": {"segregation_energy_eV": {"r²SCAN": -0.51, "PBEsol": -0.53, "RPBE": -0.54}, "agreement": "The methods agree on the sign. In r²SCAN, PBEsol and RPBE the boundary binds the guest. They span 0.03 eV, or 6% of the largest."}, "cohesion": {"method": "The cell is parted at the weakest cut that was found for the clean boundary (others may be as weak) by 13 Å of vacuum, with a dipole correction, and relaxed. The change in the work of separation is the guest's energy on the faces less that in its lowest form at the boundary (Rice and Wang's measure), so a positive one strengthens it and a negative one embrittles it. This is ideal brittle parting, with no plasticity, and it matters only as far as the guest gathers there. r²SCAN relaxed 4 of the potential's forms on the faces.", "lab_check": "Too few measurements could be compared to pass or fail our changes to cohesion in conducting compounds. r²SCAN had the right sign for 0 of 2 guests that mechanical tests find to strengthen NiAl's boundaries, or for 2 of 2 with the guest left where the cut finds it. No other compound was checked.", "doubts": ["Some of these results are doubtful; see the notes after them."], "with_the_guest_in_its_lowest_form_on_or_just_under_either_face": {"form": "in place of Al, in the outermost plane of a face that ends in Al", "r²SCAN": {"site_without_the_guest": {"neighbours": "5 Ru at a mean 2.56 Å and 3 Al at a mean 2.95 Å"}, "guest_to_neighbours_A": {"Ru": [2.52, 2.52, 2.6, 2.6, 2.72], "Al": [2.95, 2.95, 3.21]}, "largest_move_of_the_host_A": 0.12, "guest_Bader_charge_e": 0.02, "guest_Hirshfeld_moment_muB": 0.03, "change_in_work_function_eV": 0.01, "segregation_energy_eV": -0.71}, "PBEsol": {"guest_Hirshfeld_moment_muB": 0.0}, "RPBE": {"guest_Hirshfeld_moment_muB": 0.01}, "change_in_work_of_separation_eV_per_guest": {"r²SCAN": -0.2, "PBEsol": -0.06, "RPBE": -0.21}, "at_this_coverage": {"r²SCAN": {"J_m2": -0.03, "percent_of_the_clean_work": -0.7}}, "agreement": "The methods agree on the sign. In r²SCAN, PBEsol and RPBE it lowers the work of separation of the boundary. They span 0.15 eV, or 71% of the largest."}, "with_the_guest_left_where_that_cut_finds_it": {"form": "in place of Al, 1.2 Å beneath the outermost plane of a face that ends in Al, though open to the vacuum", "r²SCAN": {"site_without_the_guest": {"neighbours": "6 Ru at a mean 2.56 Å and 5 Al at a mean 2.98 Å"}, "guest_to_neighbours_A": {"Ru": [2.54, 2.54, 2.58, 2.58, 2.61, 2.61], "Al": [2.92, 2.96, 2.96, 2.97, 3.05]}, "largest_move_of_the_host_A": 0.09, "guest_Bader_charge_e": 0.0, "guest_Hirshfeld_moment_muB": 0.06, "change_in_work_function_eV": -0.01, "segregation_energy_eV": -0.16}, "PBEsol": {"guest_Hirshfeld_moment_muB": 0.0}, "RPBE": {"guest_Hirshfeld_moment_muB": 0.0}, "change_in_work_of_separation_eV_per_guest": {"r²SCAN": 0.35, "PBEsol": 0.4, "RPBE": 0.31}, "at_this_coverage": {"r²SCAN": {"J_m2": 0.05, "percent_of_the_clean_work": 1.2}}, "agreement": "The methods agree on the sign. In r²SCAN, PBEsol and RPBE it raises the work of this parting, which isn't the easiest. They span 0.09 eV, or 23% of the largest."}, "notes_on_the_results": {"doubts": ["In r²SCAN, on the faces, the cell without the guest is magnetic, which may be an artefact."]}}, "structure": {"about": "The lowest form at the boundary, relaxed in r²SCAN, in Å, from the guest outwards. The boundary is normal to z.", "cell": [[8.949, 0.0, 0.0], [0.0, 13.341, 0.0], [0.0, 0.0, 23.119]], "atoms": "Cu 0.00 0.00 0.00; Al 0.00 0.33 2.37; Ru -1.45 0.60 -2.04; Ru 1.45 0.60 -2.04; Ru 1.49 -2.02 -0.76; Ru -1.49 -2.02 -0.76; Al 0.00 -2.51 1.09; Ru 1.49 2.04 1.11; Ru -1.50 2.04 1.11; Al 0.00 2.51 -1.21; Al -2.94 0.04 -0.17; Al 2.94 0.04 -0.17; Al 0.00 -1.41 -2.76; Ru 1.49 -1.71 2.85; Ru -1.49 -1.71 2.85; Al 2.98 0.34 2.42; Al -2.98 0.34 2.42; Al 2.96 -2.53 1.10; Al -2.96 -2.53 1.10; Al -2.97 2.53 -1.30; Al 2.97 2.53 -1.30; Al 0.00 4.08 1.03; Al 0.00 1.28 -4.09; Al 2.99 -1.39 -2.74; Al -2.99 -1.39 -2.74; Al 0.00 -4.16 -1.09; Al 0.00 2.93 3.46; Ru 1.48 1.00 4.25; Ru -1.49 1.00 4.25; Ru 1.48 3.24 -3.31; Ru -1.48 3.24 -3.31; Ru 1.48 -4.53 1.31; Ru -1.48 -4.53 1.31; Ru 1.49 4.65 -0.84; Ru -1.49 4.65 -0.83; Ru 4.47 0.63 -2.02; Ru -4.47 -2.01 -0.72; Ru 4.47 1.93 0.98; Ru 1.50 -3.49 -3.22; Ru -1.50 -3.49 -3.22; Ru -1.50 -0.75 -4.70; Ru 1.50 -0.75 -4.70; Al 0.00 -1.03 4.89; Al 0.00 -3.75 3.49; Al -3.00 4.04 1.02; Al 3.00 4.04 1.02; Al 2.98 1.27 -4.05; Al -2.98 1.27 -4.05; Al 2.99 -4.15 -1.09; Al -2.99 -4.15 -1.09; Al 2.97 2.93 3.49; Al -2.97 2.93 3.49; Ru 4.47 -1.70 2.83; Al 2.98 -1.03 4.88; Al -2.98 -1.03 4.88; Ru -1.50 4.94 2.77; Ru 1.50 4.94 2.77; Al 2.99 -3.75 3.49; Al -2.99 -3.75 3.49; Al 0.00 -2.77 -5.26; Al 0.00 5.28 -2.81; Ru 4.47 1.01 4.26; Ru 1.49 -3.03 5.49; Ru -1.49 -3.03 5.49; Ru 4.47 3.25 -3.32; Ru 4.47 -4.52 1.30; Ru -4.47 4.65 -0.84; Ru 4.47 -3.48 -3.22; Al 0.00 1.69 6.31; Ru -4.47 -0.74 -4.70; Ru 1.49 1.95 -6.06; Ru -1.50 1.95 -6.06; Ru -1.49 -6.09 -1.97; Ru 1.49 -6.09 -1.97; Al 0.00 3.92 -5.32; Ru 0.00 6.63 0.01; Al 2.98 -2.77 -5.25; Al -2.98 -2.77 -5.25; Al 0.00 -0.04 -6.68; Al 2.98 5.28 -2.81; Al -2.98 5.28 -2.81; Ru -1.49 3.63 5.49; Ru 1.49 3.63 5.49; Al 0.00 -5.39 -4.08; Al 0.00 -6.33 2.41; Ru 1.49 -0.33 6.87; Ru -1.49 -0.33 6.87; Al 2.98 1.69 6.30; Al -2.98 1.69 6.30; Ru 4.47 4.94 2.78; Al 2.98 3.91 -5.31; Al -2.98 3.91 -5.31; Ru 2.97 6.62 0.01; Ru -2.98 6.62 0.01; Ru 1.49 -5.70 4.25; Ru -1.49 -5.70 4.25; Al 2.98 -0.04 -6.68; Al -2.99 -0.04 -6.68; Al 2.99 -5.39 -4.07; Al -2.99 -5.39 -4.07; Al 2.99 -6.32 2.41; Al -2.99 -6.32 2.41; Al 0.00 5.60 4.83; Ru 4.47 -3.03 5.49; Ru 1.49 -2.08 -7.31; Ru -1.49 -2.08 -7.31; Ru 1.49 5.96 -4.72; Ru -1.49 5.96 -4.72; Ru 4.47 1.95 -6.06; Ru 4.47 -6.09 -1.97; Ru -1.49 -4.71 -6.05; Ru 1.49 -4.71 -6.05; Al 0.00 -2.36 7.49; Ru -4.47 3.63 5.49; Al 2.98 5.60 4.84; Al -2.98 5.60 4.84; Al 0.00 -5.00 6.23; Ru 4.47 -0.33 6.86; Al 2.98 -2.36 7.49; Al -2.98 -2.36 7.49; Ru 4.47 -5.70 4.25; Al 0.00 2.68 -8.06; Al 2.98 -5.00 6.24; Al -2.98 -5.00 6.24; Al 0.00 4.30 7.48; Ru -1.49 4.62 -7.31; Ru 1.49 4.62 -7.31; Ru 1.49 2.40 8.34; Ru -1.49 2.40 8.34; Ru 4.47 -2.08 -7.31; Ru 4.47 5.96 -4.72; Al 0.00 0.32 8.82; Ru 1.49 0.63 -8.72; Ru -1.49 0.63 -8.72; Ru 4.47 -4.71 -6.05; Al 0.00 -4.02 -8.03; Al 2.99 2.68 -8.06; Al -2.99 2.68 -8.06; Al 2.98 4.30 7.47; Al -2.98 4.30 7.47; Al 0.00 -1.42 -9.14; Al 2.98 0.32 8.82; Al -2.98 0.32 8.82; Ru 1.49 6.29 6.83; Ru -1.49 6.29 6.83; Ru -1.49 -4.34 8.22; Ru 1.49 -4.34 8.22; Al 0.00 6.66 -6.72; Al -2.98 -4.02 -8.03; Al 2.98 -4.02 -8.04; Al 2.98 -1.42 -9.14; Al -2.98 -1.42 -9.14; Ru 4.47 4.63 -7.30; Ru 4.47 2.40 8.33; Ru 1.49 -1.71 9.51; Ru -1.49 -1.71 9.51; Ru 4.47 0.63 -8.72; Al 2.98 6.66 -6.72; Al -2.98 6.66 -6.72; Ru 4.47 6.29 6.84; Ru 4.47 -4.34 8.22; Al 0.00 5.26 -9.15; Al 0.00 1.48 -10.45; Ru 4.47 -1.71 9.51; Ru 1.49 -6.00 -8.79; Ru -1.49 -6.00 -8.79; Al 0.00 -6.36 8.75; Al 0.00 -3.62 10.25; Ru 1.49 3.47 -10.25; Ru -1.49 3.47 -10.25; Ru -1.49 5.01 9.59; Ru 1.49 5.01 9.59; Al 0.00 3.09 10.47; Al 2.98 5.26 -9.15; Al -2.98 5.26 -9.15; Al 2.98 1.48 -10.45; Al -2.98 1.48 -10.45; Ru 1.49 0.96 10.83; Ru -1.49 0.96 10.83; Ru 1.49 -3.01 -10.58; Ru -1.49 -3.01 -10.58; Al 2.98 -6.36 8.75; Al -2.98 -6.36 8.75; Al 2.98 -3.62 10.25; Al -2.98 -3.62 10.25; Al 2.98 3.09 10.47; Al -2.98 3.09 10.47; Al 0.00 -1.09 11.38; Ru 4.47 -6.00 -8.79; Al 0.00 -5.09 -10.54; Ru 4.47 3.47 -10.25; Ru 4.47 5.01 9.59; Ru 4.47 0.96 10.83; Al 2.98 -1.09 11.38; Al -2.98 -1.09 11.38; Ru 4.47 -3.01 -10.58; Al 2.98 -5.09 -10.54; Al -2.98 -5.09 -10.54; Ru 1.49 -5.72 10.73; Ru -1.49 -5.72 10.73; Ru 0.00 5.65 -11.55; Ru 4.47 -5.72 10.73; Ru 2.98 5.65 -11.55; Ru -2.98 5.65 -11.55"}, "run_times": ["relaxations with the learned potential PET-MAD, which propose the guest's sites, 3 runs (128 to 204 atoms): 74 to 253 s each on 16 vCPUs (AMD EPYC).", "r²SCAN relaxation, 11 runs (128 to 204 atoms): 93 to 935 s each on 8 vCPUs (AMD EPYC, AMD EPYC 9755, Intel Xeon).", "r²SCAN single point, with a search for lower electronic states, in the DFT code, 9 runs (128 to 204 atoms): 162 to 1,969 s each on 16 vCPUs (AMD EPYC, Intel Xeon).", "r²SCAN single point, with a search for lower electronic states, in the DFT code, 2 runs (128 to 204 atoms): 31 to 294 s each on one H200.", "PBEsol stresses of the perfect crystal, for its lattice, in the DFT code (2 atoms): 5 s on 16 vCPUs (AMD EPYC).", "PBEsol single point, with a search for lower electronic states, in the DFT code, 3 runs (128 to 204 atoms): 17 to 41 s each on one H200.", "RPBE stresses of the perfect crystal, for its lattice, in the DFT code (2 atoms): 5 s on 16 vCPUs (AMD EPYC).", "RPBE single point, with a search for lower electronic states, in the DFT code, 2 runs (128 to 204 atoms): 23 to 46 s each on one H200.", "RPBE single point, with a search for lower electronic states, in the DFT code, 4 runs (128 to 204 atoms): 21 to 62 s each on one H100.", "PBEsol single point, with a search for lower electronic states, in the DFT code, 3 runs (204 atoms): 28 to 39 s each on one H100.", "PBEsol single point, with a search for lower electronic states, in the DFT code (204 atoms): 368 s on 16 vCPUs (AMD EPYC).", "RPBE single point, with a search for lower electronic states, in the DFT code (204 atoms): 416 s on 16 vCPUs (Intel Xeon).", "r²SCAN relaxation (204 atoms): 2,306 s on 16 vCPUs (AMD EPYC).", "r²SCAN relaxation, 5 runs (204 atoms): 38 to 52 s each on one H100.", "r²SCAN single point, with a search for lower electronic states, in the DFT code, 2 runs (204 atoms): 214 to 260 s each on one H100."]}